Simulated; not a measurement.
{"formula": "C7H6ClN5Zn", "space_group": "Cc", "property": "Bader charges", "method": {"name": "r²SCAN+rVV10, with Bader's analysis of the density", "program": "our DFT code", "known_error": "In our tests on over 100 crystals, our DFT code's and VASP's mean charges of an element differed by 0.01 e in the median, and by about 0.3 e at most, in perchlorates, where our DFT code's match a calculation with all the electrons."}, "notes": ["Sites are numbered by element in the order of the structure's list, and are given only where an element's atoms differ by 0.05 e or more.", "A Bader charge is not an oxidation state: in a salt it's usually smaller, and in an alloy it also counts how the atoms share the space.", "Our own script averages the atoms' charges, and gives any maximum of the density on a bond between two like atoms of a non-metal or metalloid to those atoms.", "The remaining notes are on the crystal's structure and ground state.", "The gap in r²SCAN+rVV10 is typically 20 to 30% too narrow, by our tests."], "structure": {"cell": {"a": 7.047, "b": 15.741, "c": 8.455, "beta": 101.37}, "sites": [["Zn", "4a", 0.0004, 0.1394, 0.0019], ["C", "4a", 0.049, 0.4838, 0.6748], ["C", "4a", 0.0897, 0.4304, 0.1629], ["C", "4a", 0.1709, 0.4249, 0.6259], ["C", "4a", 0.2518, 0.4057, 0.1034], ["C", "4a", 0.2589, 0.2608, 0.2231], ["C", "4a", 0.3082, 0.3138, 0.0916], ["C", "4a", 0.3667, 0.4688, 0.056], ["N", "4a", 0.1327, 0.1652, 0.353], ["N", "4a", 0.1385, 0.1948, 0.2042], ["N", "4a", 0.2442, 0.2116, 0.4582], ["N", "4a", 0.326, 0.2722, 0.3805], ["N", "4a", 0.3265, 0.4485, 0.567], ["H", "4a", -0.0053, 0.3836, 0.2006], ["H", "4a", 0.1454, 0.3571, 0.6315], ["H", "4a", 0.2381, 0.2865, 0.9756], ["H", "4a", 0.4641, 0.3104, 0.0963], ["H", "4a", 0.4236, 0.0366, 0.2209], ["H", "4a", 0.4941, 0.4531, 0.0078], ["Cl", "4a", 0.2102, 0.0928, 0.8616]], "relaxed_in": "r²SCAN+rVV10", "starting_structure": "a measured one from the Crystallography Open Database"}, "values": {"mean_charges_e": {"Zn": 1.23, "C": 0.31, "N": -0.66, "H": 0.1, "Cl": -0.68}, "charges_of_unlike_sites_e": {"C1": 0.01, "C2": -0.03, "C3": 0.52, "C4": 0.0, "C5": 1.07, "C6": 0.04, "C7": 0.54, "N1": -0.1, "N2": -0.85, "N3": -0.11, "N4": -0.85, "N5": -1.37, "H1": 0.11, "H2": 0.08, "H3": 0.06, "H4": 0.11, "H5": 0.1, "H6": 0.13}, "mean_basin_volumes_Å3": {"Zn": 11.5, "C": 9.7, "N": 13.8, "H": 6.6, "Cl": 35.0}}, "ground_state": {"method": "r²SCAN+rVV10", "program": "our DFT code", "energy_above_hull_meV_per_atom": 230, "magnetic_order": "none"}, "notes_on_the_results": {"notes": ["The basins leave out 3% of the cell, where the density is under 0.001 electrons per bohr³."]}, "run_times": {"this_property": ["Our DFT code, r²SCAN+rVV10 single point with Bader charges (40 atoms, 96 k-points): 43 s on 16 vCPUs (AMD EPYC)."]}}